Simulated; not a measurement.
{"formula": "Rb3KS2", "space_group": "P-4m2", "property": "phonon spectrum", "method": {"name": "harmonic phonons by finite displacements in r²SCAN+rVV10", "program": "The DFT code for the forces and phonopy 4.13 for the interpolation, with our own scripts for the force constants and sums", "known_error": "In our tests of r²SCAN on insulators without moments, the highest optical frequency at Γ, without any longitudinal shift, was typically 1.3% from the measured one (91 crystals) and the entropy at 298 K 1.2% (62), with nine in ten within about 6 and 4%, but one soft polar mode was 30% too low."}, "notes": ["The force constants are from frozen waves at 7 distinct wavevectors, on a superlattice that is at least 15 Å across.", "The LO–TO splitting is from Born charges and ε∞ found by perturbation theory with r²SCAN.", "The optical frequencies at Γ are without the shift of the longitudinal modes.", "The sums over the modes are given whether or not the crystal survives to each temperature, and leave out anharmonicity and thermal expansion.", "An instability between the calculated wavevectors could be missed, as could a weak one to a uniform strain.", "The Debye temperature is that of a Debye spectrum with the same mean frequency, and can lie far from the usual one, which rests on the sound waves.", "The dispersion's lines are in the reciprocal axes of the conventional cell, and run from Γ up to the wave that doubles the primitive cell. A point with * is interpolated, which is least sure for the lowest branches, and can make a real mode imaginary. At ζ = 0 the longitudinal modes have their shift for that direction.", "The remaining notes are on the crystal's structure and ground state.", "The gap in r²SCAN+rVV10 is typically 20 to 30% too narrow, by our tests."], "structure": {"cell": {"a": 5.394, "c": 7.625}, "sites": [["Rb", "1a", 0, 0, 0], ["Rb", "1b", 0.5, 0.5, 0], ["Rb", "1c", 0.5, 0.5, 0.5], ["K", "1d", 0, 0, 0.5], ["S", "2g", 0, 0.5, 0.256]], "relaxed_in": "r²SCAN+rVV10", "starting_structure": "a calculated one from the Open Quantum Materials Database"}, "values": {"has_imaginary_modes": false, "highest_frequency_cm-1": 220, "optical_frequencies_at_gamma_cm-1": [57, 62, 62, 78, 78, 93, 100, 100, 122, 147, 147, 159, 167, 167, 187], "highest_longitudinal_frequency_at_gamma_cm-1": 220, "frequencies_at_zone_boundary_cm-1": {"Z": [32, 32, 39, 39, 67, 71, 72, 85, 85, 96, 102, 102, 146, 146, 166, 166, 203, 210], "R": [46, 47, 49, 51, 79, 80, 81, 90, 91, 94, 107, 113, 145, 150, 158, 165, 179, 192], "X": [50, 51, 51, 55, 75, 76, 78, 86, 87, 91, 110, 111, 146, 161, 161, 165, 177, 197], "M": [55, 55, 59, 62, 62, 62, 72, 82, 82, 97, 122, 122, 145, 155, 155, 164, 179, 196], "A": [56, 56, 63, 63, 74, 75, 77, 90, 90, 104, 116, 116, 155, 155, 159, 160, 178, 178]}, "dispersion_cm-1": {"(ζ, 0, 0)": {"ζ = 0": [0, 0, 0, 57, 62, 62, 78, 78, 93, 100, 100, 122, 147, 154, 159, 167, 187, 220], "ζ = 1/8*": [12, 14, 25, 58, 63, 64, 77, 81, 93, 99, 101, 120, 147, 155, 159, 167, 185, 218], "ζ = 1/4*": [26, 28, 48, 59, 64, 70, 75, 84, 94, 96, 106, 117, 147, 158, 160, 166, 178, 212], "ζ = 3/8*": [40, 41, 57, 61, 68, 74, 75, 84, 92, 93, 110, 112, 146, 158, 165, 168, 170, 203], "ζ = 1/2": [50, 51, 51, 55, 75, 76, 78, 86, 87, 91, 110, 111, 146, 161, 161, 165, 177, 197]}, "(ζ, ζ, 0)": {"ζ = 0": [0, 0, 0, 57, 62, 62, 78, 78, 93, 100, 100, 122, 147, 154, 159, 167, 187, 220], "ζ = 1/8*": [17, 17, 37, 58, 62, 68, 79, 81, 92, 99, 101, 119, 147, 157, 158, 166, 182, 217], "ζ = 1/4*": [35, 35, 60, 60, 70, 73, 76, 83, 90, 98, 104, 115, 146, 156, 165, 167, 169, 209], "ζ = 3/8*": [50, 51, 59, 61, 61, 69, 78, 84, 86, 101, 111, 119, 145, 155, 158, 165, 178, 199], "ζ = 1/2": [55, 55, 59, 62, 62, 62, 72, 82, 82, 97, 122, 122, 145, 155, 155, 164, 179, 196]}, "(0, 0, ζ)": {"ζ = 0": [0, 0, 0, 58, 62, 62, 78, 78, 93, 100, 100, 122, 147, 147, 167, 167, 187, 219], "ζ = 1/8*": [9, 9, 19, 59, 59, 59, 80, 80, 92, 100, 100, 119, 147, 147, 167, 167, 189, 218], "ζ = 1/4*": [18, 18, 37, 52, 52, 64, 82, 82, 88, 101, 101, 110, 147, 147, 166, 166, 194, 216], "ζ = 3/8*": [26, 26, 45, 45, 55, 69, 81, 84, 84, 101, 102, 102, 146, 146, 166, 166, 200, 213], "ζ = 1/2": [32, 32, 39, 39, 67, 71, 72, 85, 85, 96, 102, 102, 146, 146, 166, 166, 203, 210]}}, "density_of_states": {"bin_width_cm-1": 20, "percent_of_modes": [0, 4, 15, 18, 16, 13, 0, 13, 13, 5, 2]}, "mean_frequency_cm-1": 106, "mean_frequency_by_element_cm-1": {"Rb": 76, "K": 103, "S": 154}, "debye_temperature_of_the_mean_frequency_K": 204, "widest_gap_cm-1": 22, "branch_groups": [{"branches": 12, "range_cm-1": [0, 123], "kinetic_energy_percent": {"Rb": 70, "K": 22}}, {"branches": 6, "range_cm-1": [145, 220], "kinetic_energy_percent": {"S": 85}}], "zero_point_energy_meV_per_atom": 19.8, "vibrational_free_energy_meV_per_atom": {"50 K": 18, "100 K": 11, "200 K": -18, "298 K": -59, "600 K": -229, "1000 K": -515}, "vibrational_entropy_J_per_K_mol_atoms": {"50 K": 8.2, "100 K": 19.8, "200 K": 35.2, "298 K": 44.8, "600 K": 62.0, "1000 K": 74.7}, "isochoric_heat_capacity_J_per_K_mol_atoms": {"50 K": 12.9, "100 K": 20.2, "200 K": 23.6, "298 K": 24.3, "600 K": 24.8, "1000 K": 24.9}, "isochoric_specific_heat_at_298_K_J_per_g_K": 0.405, "mean_on_site_force_constant_N_per_m": {"Rb": 33, "K": 26, "S": 48}, "rms_displacement_along_one_axis_at_298_K_Å": {"Rb": 0.158, "K": 0.166, "S": 0.147}, "rms_displacement_along_one_axis_at_0_K_Å": {"Rb": 0.055, "K": 0.068, "S": 0.064}, "rms_displacement_by_axis_at_298_K_Å": {"Rb": {"c": 0.158, "perpendicular to c": 0.158}, "K": {"c": 0.165, "perpendicular to c": 0.166}, "S": {"c": 0.147, "perpendicular to c": 0.147}}}, "ground_state": {"method": "r²SCAN+rVV10", "program": "dft", "energy_above_hull_meV_per_atom": 17, "magnetic_order": "none"}, "notes_on_the_results": {"notes": ["The zone's boundary is listed only where a wave doubles the cell. The softest mode there has 84% of its kinetic energy on Rb and 13% on S, and moves the atoms mostly perpendicular to c. Rb moves furthest."]}, "run_times": {"this_property": ["r²SCAN+rVV10 single point, 11 runs (6 atoms, 128 k-points): 21 to 29 s each on 4 vCPUs (Intel Xeon), summing to 4.7 min.", "r²SCAN+rVV10 single point, 30 runs: from 6 s (12 atoms, 64 k-points) to 36 s (24 atoms, 32 k-points) on 16 vCPUs, summing to 9.2 min.", "r²SCAN DFPT permittivity and Born charges with their ground state (6 atoms, 64 k-points, further k-points of its own for the field's response): 26 s on 4 vCPUs (Intel Xeon).", "phonopy, phonon spectrum and thermal properties from given force constants (6 atoms): 1 s on 4 vCPUs (AMD EPYC).", "phonopy, phonon density of states from given force constants (6 atoms): 1 s on 4 vCPUs (AMD EPYC).", "phonopy, phonon dispersion from given force constants (6 atoms): 1 s on 4 vCPUs (AMD EPYC).", "Together these used 2.8 vCPU-hours."]}}